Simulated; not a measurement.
{"formula": "AlN", "space_group": "P6_3mc", "property": "point defect", "of": {"defect": "N vacancy"}, "method": {"name": "HSE06 supercell at one k-point, with the atoms relaxed from where r²SCAN left them after a search in PBEsol, and corrected for its size, with r²SCAN's changes of energy in a larger supercell of 156 atoms", "program": "VASP 6.6.1, with our DFT code for the band gap and the permittivities, and pydefect 0.10.1 for the correction", "known_error": "Seven anion vacancies' levels were 0.5 eV from measured ones on average; those tests had no larger supercell and no relaxation in the hybrid."}, "notes": ["Charges from +3 to −3 were calculated, in a supercell of 64 atoms whose images lie 9.6 Å apart. There, at one mean-value k-point, away from Γ, VASP relaxed 19 defect structures with PBEsol, and then, with r²SCAN, the best at each charge that the defect held. A relaxation stops, often at its first step in the second functional, once it is predicted to gain under 4 meV more in the first or 8 meV in the second, and that gain is counted. One that runs out of steps may have up to 50 meV left. The size correction (after Kumagai and Oba) uses a static permittivity of 7.7 to 9.1 by axis.", "The remaining notes are on the crystal's structure and ground state.", "The gap in r²SCAN is typically 20 to 30% too narrow, by our tests."], "caution": "Some of these results are doubtful; see the notes after them.", "values": {"host_band_gap_eV": 5.6, "stable_charges": [3, 2, 1, 0, -1, -2], "transition_levels": [{"charges": "+3/+2", "above_valence_band_eV": 0.83, "below_conduction_band_eV": 4.77}, {"charges": "+2/+1", "above_valence_band_eV": 0.92, "below_conduction_band_eV": 4.68}, {"charges": "+1/0", "above_valence_band_eV": 4.24, "below_conduction_band_eV": 1.36}, {"charges": "0/-1", "above_valence_band_eV": 4.77, "below_conduction_band_eV": 0.83}, {"charges": "-1/-2", "above_valence_band_eV": 5.44, "below_conduction_band_eV": 0.16}], "capture_of_a_carrier": {"charge_before": 0, "captures": "hole", "zero_phonon_line_eV": 4.24, "relaxation_energy_eV": 0.9, "mean_phonon_energy_meV": 68, "huang_rhys_factor": 13.3, "classical_barrier_to_nonradiative_capture_eV": 3.1, "emission_peak_if_radiative_eV": 3.34, "emission_width_at_300_K_eV": 0.63}}, "structure": {"cell": {"a": 3.107, "c": 4.979}, "sites": [["Al", "2b", "1/3", "2/3", 0], ["N", "2b", "1/3", "2/3", 0.3816]], "relaxed_in": "r²SCAN", "starting_structure": "a measured one from the Crystallography Open Database"}, "ground_state": {"method": "r²SCAN", "program": "our DFT code", "energy_above_hull_meV_per_atom": 0, "magnetic_order": "none"}, "notes_on_the_results": {"notes": ["VASP then relaxed the perfect cell and seven of the defect's structures in HSE06, on the same lattice. The perfect cell's atoms hardly moved. The valence-band top is the perfect cell's highest level, moved by r²SCAN's step from its k-point to the true top, and the gap of 5.6 eV is HSE06's by our DFT code.", "With r²SCAN, VASP also relaxed the states that are stable or nearly so in a larger supercell, of 156 atoms whose images lie 12.3 Å apart, and corrected them likewise. That changed their energies by −0.06 eV at +3, +0.01 eV at +2, +0.02 eV at +1, +0.03 eV at 0, +0.05 eV at −1, +0.13 eV at −2 and +0.21 eV at −3. HSE06 wasn't run in that cell, and its energies at those charges are given the same changes.", "As the Fermi level rises through the gap, the defect's charge goes from +3 to +2, then +1, then 0, then −1, then −2. (+3/+2) lies 0.83 eV above the valence-band top and 4.77 eV below the conduction-band bottom. (+2/+1) lies 0.92 eV above the valence-band top and 4.68 eV below the conduction-band bottom. (+1/0) lies 4.24 eV above the valence-band top and 1.36 eV below the conduction-band bottom. (0/−1) lies 4.77 eV above the valence-band top and 0.83 eV below the conduction-band bottom. (−1/−2) lies 5.44 eV above the valence-band top and 0.16 eV below the conduction-band bottom.", "Counting from the valence-band top, the study from r²SCAN's energies, in the same gap, has (+3/+2) at 0.85 eV; (+2/+1) at 1.05 eV; (+1/0) at 4.27 eV; (0/−1) at 4.96 eV; (−1/−2) at 5.43 eV.", "At a charge of +3, its 4 nearest Al (at first 1.89 Å away) move by 0.4 to 0.6 Å outwards. At a charge of +2, with one unpaired electron, its 4 nearest Al (at first 1.89 Å away) move by 0.2 to 0.4 Å outwards. At a charge of +1, its 4 nearest Al (at first 1.89 Å away) move about 0.05 Å outwards. At a charge of 0, with one unpaired electron and 68% of the atoms' spin on four Al and three N, its 4 nearest Al (at first 1.89 Å away) move by under 0.05 Å on average. At a charge of −1, its 4 nearest Al (at first 1.89 Å away) move about 0.05 Å inwards.", "The defect's own relaxation in HSE06 gained 0.01 eV at +3, 0.00 eV at +2, 0.00 eV at +1, 0.00 eV at 0, 0.00 eV at −1, 0.01 eV at −2 and 0.01 eV at −3.", "At a charge of 0 the defect can capture a hole from the valence-band top, which frees 4.24 eV. The atoms then move, by 1.6 amu^½ Å in mass-weighted distance, and give 0.90 eV to phonons, so the emission peaks at 3.34 eV. Of that relaxation, 0.26 eV is the correction for the cell's size, mostly for the ions' polarisation beyond it. The motion and its forces are only those within the cell. By the forces that set off that motion, the phonons' mean energy is 68 meV, and so the Huang–Rhys factor is 13. That makes the band 0.58 eV wide at half its height in the cold, and 0.63 eV at 300 K. The two states' parabolas cross 3.1 eV up, which is the classical barrier to capture without light. Any error in HSE06's gap passes into these energies. Stiff modes rule the phonons' mean energy, so the Huang–Rhys factor is a lower bound. In our one test, HSE06 put the emission of C in GaN 0.6 eV too low.", "That near the conduction-band bottom, and at so high a charge, (−1/−2) may not lie in the gap at all, given the error of the correction for the cell's size.", "The charge +2 is stable by only 0.05 eV, which is within this method's error, so it may not be stable at all. HSE06 often makes so wide a gap too narrow, by a few tenths of an eV or, in the widest, by over 2 eV, so levels may lie further from one edge or both than is given, and one just inside the true gap may be missed.", "The remaining notes are on the crystal's structure and ground state.", "Only estimates put some other structures of this formula higher, so one may still be lower. They rest partly on a stored DFT result in our DFT code's r²SCAN, and partly on structures that a learned potential relaxed, and DFT didn't."]}, "run_times": {"this_property": ["Our DFT code, r²SCAN single point (4 atoms, 320 k-points): 4 s on 4 vCPUs (AMD EPYC).", "Our DFT code, HSE06 single point (4 atoms, 144 k-points): 3 s on 16 vCPUs (AMD EPYC).", "Our DFT code, r²SCAN single point with band energies (4 atoms, 600 k-points, bands at 4 k-points): 4 s on 4 vCPUs (AMD EPYC).", "Our DFT code, r²SCAN DFPT Γ-point phonons, permittivity and Born charges with their ground state (4 atoms, 320 k-points, 320-point k-mesh for the density and further k-points of its own for the field's response): 8 s on 4 vCPUs (Intel Xeon).", "pydefect, finite-size charge corrections, 36 runs: 2 to 4 s each on 4 vCPUs (Intel Xeon), summing to 75 s.", "Its runs, timed or not, include those on the perfect crystal, and the semilocal search for the defect's structures."]}}